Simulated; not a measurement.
{"formula": "BaPt3Al5", "space_group": "Cmcm", "property": "Bader charges", "method": {"name": "r²SCAN, with Bader's analysis of the density", "program": "our DFT code", "known_error": "In our tests on over 100 crystals, our DFT code's and VASP's mean charges of an element differed by 0.01 e in the median, and by about 0.3 e at most, in perchlorates, where our DFT code's match a calculation with all the electrons."}, "notes": ["Sites are numbered by element in the order of the structure's list, and are given only where an element's atoms differ by 0.05 e or more.", "A Bader charge is not an oxidation state: in a salt it's usually smaller, and in an alloy it also counts how the atoms share the space.", "Our own script averages the atoms' charges, and gives any maximum of the density on a bond between two like atoms of a non-metal or metalloid to those atoms.", "Electrons between the atoms, as in an electride, count as an atom's unless the density has a maximum there.", "The values leave out spin–orbit coupling."], "values": {"mean_charges_e": {"Ba": 1.34, "Pt": -3.47, "Al": 1.81}, "charges_of_unlike_sites_e": {"Pt1": -3.26, "Pt2": -3.57, "Al1": 1.85, "Al2": 1.81, "Al3": 1.8}, "mean_basin_volumes_Å3": {"Ba": 25.9, "Pt": 36.0, "Al": 7.9}}, "structure": {"cell": {"a": 4.167, "b": 12.948, "c": 12.849}, "sites": [["Ba", "4c", 0, 0.1684, 0.25], ["Pt", "4c", 0, 0.8892, 0.25], ["Pt", "8f", 0, 0.3883, 0.5339], ["Al", "4a", 0, 0, 0], ["Al", "8f", 0, 0.1989, 0.562], ["Al", "8f", 0, 0.4466, 0.1491]], "relaxed_in": "r²SCAN", "starting_structure": "a calculated one from the Alexandria database"}, "ground_state": {"method": "r²SCAN", "program": "our DFT code", "energy_above_hull_meV_per_atom": 7, "magnetic_order": "none"}, "run_times": {"this_property": ["Our DFT code, r²SCAN single point with Bader charges (18 atoms, 288 k-points): 25 s on 16 vCPUs (AMD EPYC)."]}}